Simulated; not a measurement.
{"formula": "KNpO2(CO3)", "space_group": "P6_3/mmc", "property": "band gap", "method": {"name": "HSE06, without phonons or spin–orbit coupling", "program": "dft", "known_error": "We have no test on such magnets, and in our tests on four magnetic dioxides of actinides HSE06 missed the measured gap by 0.3 eV on average."}, "notes": ["Whether the gap is direct is judged in the zone of the magnetic cell, which is twice as large as the crystal's primitive cell and folds its bands.", "Spin–orbit coupling, which is left out, splits a partly filled f shell, and may change this gap markedly.", "The remaining notes are on the crystal's structure and ground state.", "A partly filled 5f shell has several states in r²SCAN, and a calculation can end in one that is up to 0.1 eV per atom above the lowest, with another gap and another ranking of the magnetic orders.", "The ground state's moments on neptunium are the spins alone, without the orbital moments that spin–orbit coupling brings. The real moments on neptunium, and their order, may be quite different, or they may vanish.", "r²SCAN puts the filled 5f levels of neptunium too high and the empty ones too low, so the real gap may be much wider than r²SCAN's, as it was by 1.5 to 2 eV in our tests of three dioxides.", "r²SCAN can choose the wrong magnetic order, or give one to a crystal that really has none."], "caution": "The crystal's structure or ground state is in some doubt; see the notes after the results.", "values": {"band_gap_eV": 4.02, "gap_type": "indirect", "least_direct_gap_eV": 4.08, "band_gap_with_spin_orbit_eV": null}, "structure": {"cell": {"a": 5.112, "c": 10.027}, "sites": [["K", "2a", 0, 0, 0], ["Np", "2c", "1/3", "2/3", 0.25], ["C", "2d", "1/3", "2/3", 0.75], ["O", "4f", "1/3", "2/3", 0.069], ["O", "6h", 0.8117, 0.6234, 0.25]], "relaxed_in": "r²SCAN", "starting_structure": "a calculated one, made by putting other elements into a structure from the Materials Project or the Crystallography Open Database and relaxing it with the learned potential PET-OMat"}, "ground_state": {"method": "r²SCAN", "program": "dft", "energy_above_hull_meV_per_atom": 0, "band_gap_eV": 1.72, "band_gap_with_spin_orbit_eV": 1.63, "magnetic_order": "antiferromagnetic", "kind_of_order_is_decided_in_this_method": false}, "notes_on_the_results": {"notes": ["HSE06 with spin–orbit coupling isn't set up here for magnets. The change that the coupling makes in r²SCAN would leave a gap of 3.93 eV, but what it does to this partly filled shell there needn't hold in HSE06.", "The remaining notes are on the crystal's structure and ground state.", "The magnetic order is undecided, since the lowest states are too close to rank with confidence.", "The gap depends on the order: in r²SCAN and on the same k-points, another state, with a net moment of 2.0 μB per formula unit, has a gap that is 0.12 eV narrower.", "In its magnetic order, a distortion strains the crystal by up to 0.3% and shifts atoms by up to 0.03 Å, which is averaged out in the structure that is given."]}, "run_times": {"this_property": ["HSE06 single point with band energies, 2 runs (32 atoms, 15 k-points, bands at 7 k-points, spin-polarised): 11 to 19 min each on 16 vCPUs.", "PBEsol+U single point, 2 runs (32 atoms, 9 k-points, spin-polarised): 29 to 38 s each on 4 vCPUs (Intel Xeon).", "PBEsol+U single point (32 atoms, 9 k-points, spin-polarised): 35 s on 16 vCPUs (AMD EPYC).", "PBEsol+U search for the lowest filling of the orbitals (32 atoms, 9 k-points, spin-polarised, light settings): 4.0 min on 4 vCPUs (Intel Xeon).", "Together these used 8.4 vCPU-hours."]}}